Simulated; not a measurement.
{"formula": "Ac4RhIr2", "space_group": "C2/m", "property": "electric field gradients and quadrupole couplings", "method": {"name": "r²SCAN", "program": "dft", "known_error": "These runs use's own PAW data, which differ from the ground state's."}, "notes": ["The gradients are for atoms at rest. Vzz is the tensor's principal value of largest size. A coupling is the size of eQVzz/h, for the isotope's tabulated quadrupole moment Q (Stone, IAEA, INDC(NDS)-0833, 2021). A site's number counts its element's sites in the structure's order.", "Spin–orbit coupling is left out, which can move the gradients at and beside Ir. In our tests it moved some heavy elements' by next to nothing, and Bi's in Bi₂Se₃ by over half.", "We haven't compared a gradient at Ac1 and Ac2 with measurement, so the known error doesn't cover it."], "caution": "Some of these results are doubtful; see the notes after them.", "values": {"sites": {"Ac1": {"Vzz_1e21_V_per_m2": 19.8, "asymmetry": 0.18}, "Ac2": {"Vzz_1e21_V_per_m2": 17.9, "asymmetry": 0.14}, "Rh": {"Vzz_1e21_V_per_m2": -8.81, "asymmetry": 0.19}, "Ir": {"Vzz_1e21_V_per_m2": -16.8, "asymmetry": 0.07, "Vzz_axis": "towards a neighbouring Rh", "isotope": "191Ir", "quadrupole_coupling_size_MHz": 332, "highest_NQR_line_MHz": 166}}}, "structure": {"cell": {"a": 15.002, "b": 4.491, "c": 7.632, "beta": 120.46}, "sites": [["Ac", "4i", 0.1349, 0, 0.7993], ["Ac", "4i", 0.3739, 0, 0.706], ["Rh", "2a", 0, 0, 0], ["Ir", "4i", 0.2409, 0, 0.2399]], "relaxed_in": "r²SCAN", "starting_structure": "a calculated one from the Alexandria database"}, "ground_state": {"method": "r²SCAN", "program": "dft", "energy_above_hull_meV_per_atom": 6, "magnetic_order": "none"}, "notes_on_the_results": {"notes": ["By Löwdin's projections in the DFT code, Ir's d orbitals hold 8.10 electrons, and dxy + dx²−y² − (dxz + dyz)/2 − dz² is +0.04, with z along the axis of Vzz. These counts move charge from anions to cations, so they compare only between sites with like neighbours, and to about 0.03 electron. A positive imbalance makes Vzz more positive, but uneven p orbitals, which aren't counted, often outweigh it.", "The gradient at Ir is less sure than the known error says.", "At Ac1, Ac2 and Rh, a coarser mesh of k-points may change the gradient by up to a quarter, or by 0.04 × 10²¹ V/m² where it is small."]}, "run_times": {"this_property": ["r²SCAN single point with electric field gradients (7 atoms, 1,980 k-points): 26 s on 16 vCPUs (AMD EPYC).", "r²SCAN single point with electric field gradients on a coarser k-mesh as a check (7 atoms, 960 k-points): 1.8 min on 4 vCPUs (Intel Xeon).", "r²SCAN single point (7 atoms, 384 k-points): 90 s on 4 vCPUs (Intel Xeon).", "Together these used 20 vCPU-minutes."]}}